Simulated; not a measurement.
{"material": "amorphous In₈₀Al₁₃Zn₇ oxide", "nominal_atomic_percent": {"Al": 5.27, "In": 32.45, "O": 59.43, "Zn": 2.84}, "how_its_cells_were_made": "The learned potential PET-MAD-S 1.6 cooled 6 melts of about 101 atoms (starting temperature 2900 to 3400 K) at 71 to 190 K/ps, with its pressure corrected to DFT's, to 45% of their starting temperature, and then to 300 K in a few ps. VASP, in r²SCAN+rVV10 without spin, then relaxed each glass's atoms and volume at 0 K. Springs kept the hot anions from pairing. So fast a quench leaves more disorder than a real glass has, and the composition may really crystallise or unmix.", "cell": "Number 2 of 6. One cell's values scatter about the glass's.", "atoms_in_the_cell": {"Al": 5, "In": 33, "O": 60, "Zn": 3}, "structure": {"method": "A learned potential's quench, last relaxed in r²SCAN+rVV10 by our DFT code.", "cubic_cell_side_angstrom": 10.885, "positions_angstrom": {"Al": [[0.85, 1.06, 5.64], [0.8, 4.04, 1.11], [8.59, 6.97, 4.15], [4.92, 0.35, 1.94], [5.86, 10.3, 7.27]], "In": [[2.47, 9.24, 3.24], [7.01, 4.12, 5.01], [8.76, 1.21, 5.45], [4.28, 10.6, 9.67], [5.75, 6.42, 2.26], [5.9, 1.01, 4.53], [1.85, 1.22, 1.42], [0.78, 3.7, 4.18], [3.67, 4.48, 10.02], [9.54, 2.61, 10.11], [10.42, 9.44, 4.32], [5.97, 8.08, 10.0], [0.11, 6.31, 9.96], [8.29, 7.78, 7.45], [3.92, 2.44, 6.66], [5.61, 8.55, 4.93], [10.86, 9.7, 0.49], [3.58, 6.2, 4.89], [1.53, 1.88, 9.21], [6.44, 2.16, 0.39], [3.31, 7.41, 8.14], [2.8, 7.14, 0.52], [9.25, 4.64, 7.32], [0.09, 9.95, 8.18], [6.86, 5.2, 9.97], [0.48, 6.99, 6.17], [1.4, 4.24, 7.25], [9.55, 1.17, 2.34], [8.79, 4.51, 1.91], [7.68, 9.24, 2.25], [3.92, 3.63, 3.02], [6.82, 2.41, 7.98], [2.83, 10.05, 6.45]], "O": [[1.76, 2.64, 5.81], [7.61, 5.86, 6.51], [1.55, 8.43, 1.57], [8.3, 2.53, 1.26], [8.35, 3.01, 6.45], [6.95, 0.74, 6.47], [2.34, 6.02, 6.68], [8.33, 5.27, 3.84], [2.45, 4.97, 3.87], [9.45, 7.78, 5.52], [7.03, 5.17, 1.13], [0.36, 10.72, 2.27], [5.07, 2.15, 2.03], [4.75, 10.38, 5.59], [10.82, 4.9, 5.81], [1.48, 8.58, 7.21], [0.35, 8.4, 9.88], [6.32, 9.89, 9.02], [5.59, 0.22, 0.35], [6.32, 8.09, 1.14], [6.79, 8.93, 6.55], [8.13, 3.95, 8.96], [5.03, 6.09, 9.01], [4.91, 1.04, 7.96], [1.06, 7.87, 4.26], [4.14, 5.59, 1.07], [1.16, 5.89, 0.98], [8.76, 10.57, 3.7], [1.72, 10.59, 4.76], [7.03, 7.68, 3.71], [1.63, 0.61, 7.39], [10.58, 1.85, 4.33], [6.0, 10.4, 3.06], [5.64, 3.79, 6.74], [9.53, 7.8, 2.82], [9.02, 9.48, 8.35], [4.06, 7.86, 3.6], [3.29, 10.85, 2.29], [1.99, 3.01, 2.42], [1.98, 3.44, 10.71], [4.72, 7.1, 6.32], [7.78, 1.47, 9.63], [5.31, 5.08, 3.88], [10.71, 4.62, 2.62], [7.64, 7.04, 9.36], [10.06, 4.61, 0.03], [4.14, 9.37, 7.86], [10.23, 6.41, 7.99], [8.79, 10.26, 0.78], [5.55, 3.46, 9.92], [10.76, 0.52, 9.76], [10.86, 3.21, 8.41], [4.32, 2.31, 4.68], [10.33, 10.82, 6.1], [2.97, 3.33, 8.27], [2.27, 6.13, 9.47], [2.59, 0.59, 10.44], [3.91, 8.46, 10.24], [10.86, 2.28, 0.98], [7.47, 2.28, 4.03]], "Zn": [[8.11, 10.43, 9.75], [5.8, 5.73, 7.22], [0.42, 6.85, 2.53]]}}, "density": {"method": "The volume that VASP's r²SCAN+rVV10 gave after the learned potential's quench.", "known_error": "It was 4% from the measured density (root mean square) in 45 oxide glasses and dense films.", "g_per_cm3": 6.54}, "thermal_conductivity": {"method": "Calculated by the harmonic theory of Allen and Feldman, in r²SCAN+rVV10 without spin, by our plane-wave PAW DFT code. That relaxed the cell's atoms again at its volume, to 0.003 eV/Å, and found its force constants by perturbation theory, at 500 eV and Γ. They were interpolated to 4×4×4 wavevectors, with the long-ranged forces of the Born charges. A mode's diffusivity sums its couplings to the others by the heat flux, and we gave that sum's delta function a Gaussian's standard deviation of 1 meV, which is four spacings of the lower half of the modes. The modes have Bose–Einstein statistics, and the structure is frozen at every temperature. Anharmonicity, the long free paths of sound waves, any electrons' heat and a film's interfaces are left out.", "known_error": "It usually reads low, and it failed its check on films. For about 55 bulk oxide glasses at room temperature, it gave a median 0.8 of the measured value, and 0.65 to 1.1 for eight in ten. About a quarter of those were measured as diffusivities, which we multiplied by our own heat capacities. For 19 oxide and nitride films the median was 0.8 too, but that range was 0.5 to 1.6, and it predicted the changes between one laboratory's films no better than assuming none. In–Zn and In–Ga–Zn oxides read 0.45 to 0.75, and no oxide of Hf or Zr could be checked. Other temperatures are nearly unchecked, and the cold values can be much lower still, as Si₃N₄'s was at 100 K.", "at_300_k_w_per_m_k": 0.789, "along_x_y_and_z_at_300_k_w_per_m_k": [0.789, 0.79, 0.787], "by_temperature_w_per_m_k": {"100 K": 0.434, "150 K": 0.576, "200 K": 0.675, "250 K": 0.742, "300 K": 0.789, "400 K": 0.844, "500 K": 0.874, "600 K": 0.892}}, "dielectric_response": {"method": "Perturbation theory in r²SCAN+rVV10 by our DFT code, on a shifted 2×2×2 mesh, with the ions' part from the harmonic modes at Γ. One soft mode can dominate that part in a cell.", "known_error": "These weren't themselves checked against measurements. In 356 oxide cells both constants were a median 2% above those of a method in VASP, whose static constant erred by about 25% against measured oxides. That one was 1.6 to 1.8 times too high for five of nine films with much La or Zr, and only 0.4 to 0.6 of the four highest measured constants, those of Nb₂O₅, SrTa₂O₆, LaLuO₃ and a bismuth borate.", "electronic_dielectric_constant": 4.37, "static_dielectric_constant": 14.8, "mean_born_charges_e": {"Al": 2.85, "In": 3.26, "O": -2.14, "Zn": 2.19}}, "notes_on_the_results": {"remarks": ["1 of the 6 melts showed Bragg peaks at first, and ended amorphous only when cooled again, faster."]}, "run_times": ["r²SCAN+rVV10 relaxation, perturbation theory with a field and Allen–Feldman sums in our DFT code (101 atoms): 601 s on 16 vCPUs (AMD EPYC)."]}